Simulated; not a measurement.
{"formula": "Nb8Ni", "space_group": "I4/mmm", "property": "relaxed structure and formation energy", "method": {"name": "r²SCAN", "program": "dft", "known_error": "On alloys and other crystals with few anions or none in our tests, it missed measured formation enthalpies by 0.05 eV per atom and volumes by 1.5% on average. Its competing phases and elements may have used any of our builds. Put on one zero, their energies agreed within 0.13 meV per atom in nine of ten, but about one magnetic run in fifty ended in another state."}, "notes": ["A learned potential took the relaxation's first steps, and DFT finished it. No distortion of lower symmetry was looked for, except any that an order of spins or orbitals brings, so the crystal may be unstable against one.", "The hull is built from a list of measured and predicted phases of these elements, in the same method. Most of those were relaxed by a learned potential and then loosely by DFT, which in a few left the potential's cell as it was.", "In our tests the cohesive energies of 22 transition metals missed by 0.4 eV per atom on average, and a compound carries its elements' errors in proportion.", "The states at the Fermi level are averaged over about 0.1 eV.", "A label such as Nb1 counts that element's sites, in the structure's order.", "The formation energy is relative to bcc Nb and ferromagnetic fcc Ni.", "Our list of phases has no other structure of this formula, so none was compared."], "structure": {"cell": {"a": 9.637, "c": 3.336}, "sites": [["Nb", "8h", 0.3375, 0.3375, 0], ["Nb", "8i", 0.3285, 0, 0], ["Ni", "2a", 0, 0, 0]], "relaxed_in": "r²SCAN", "before_relaxation": {"source": "a guess, made by putting other elements into a known structure and scaling its cell", "space_group": "I4/mmm", "cell": {"a": 9.628, "c": 3.382}, "sites": [["Nb", "8h", 0.3364, 0.3364, 0], ["Nb", "8i", 0.3302, 0, 0], ["Ni", "2a", 0, 0, 0]]}}, "values": {"formation_energy_eV_per_atom": -0.019, "energy_above_hull_meV_per_atom": 38, "cohesive_energy_eV_per_atom": 6.25, "band_gap_eV": 0.0, "states_at_fermi_level_per_eV_per_atom": 0.89, "unenhanced_sommerfeld_coefficient_mJ_per_K2_per_mol_of_atoms": 2.1, "density_g_per_cm3": 8.6, "volume_Å3_per_atom": 17.21, "magnetic_order": "none", "dimensions_of_bonding": 3, "is_polar": false, "nearest_neighbours_Å": {"Nb–Ni": 2.77, "Nb–Nb": 2.79}, "neighbours": {"Nb1": "2 Ni at 2.77 Å and 12 Nb at 2.79 to 3.34 Å", "Nb2": "13 Nb (8 at 2.79 to 2.87 and 5 at 3.25 to 3.34 Å) and 1 Ni at 3.17 Å", "Ni": "12 Nb (8 at 2.77 and 4 at 3.17 Å)"}, "shortest_distances_of_other_pairs_Å": {"Ni–Ni": 3.34}, "lowest_mixture_of_other_formulas": [{"formula": "Nb", "share_of_atoms": 0.667}, {"formula": "Nb2Ni", "space_group": "I4/mcm", "share_of_atoms": 0.333, "formation_energy_eV_per_atom": -0.169, "structure_is_by_analogy": true}], "energy_above_that_mixture_meV_per_atom": 38}, "notes_on_the_results": {"notes": ["No lower state came from starting with parallel or opposed spins."]}, "run_times": {"relaxation_and_ground_state": ["The learned potential PET-OMat, first guess at the structure, which DFT may not use (9 atoms): 10 s on 4 vCPUs (AMD EPYC).", "r²SCAN single point, 10 runs (9 atoms): from 18 s (375 k-points, light settings) to 37 s (375 k-points, spin-polarised, light settings) on 4 vCPUs (Intel Xeon), summing to 4.7 min.", "r²SCAN single point, 6 runs (spin-polarised, light settings): from 14 s to 53 s (both of those: 18 atoms, 160 k-points) on 16 vCPUs (Intel Xeon), summing to 2.7 min.", "r²SCAN relaxation (9 atoms, 375 k-points, 7 steps): 14 s on 16 vCPUs (Intel Xeon).", "r²SCAN single point with band energies (9 atoms, 375 k-points, bands at 150 k-points): 8 s on 16 vCPUs (Intel Xeon).", "Together these used 68 vCPU-minutes."]}}